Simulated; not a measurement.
{"formula": "Rh3PtIn4", "space_group": "I4/mmm", "property": "electric field gradients and quadrupole couplings", "method": {"name": "r²SCAN", "program": "dft", "known_error": "These runs use's own PAW data, which differ from the ground state's."}, "notes": ["The gradients are for atoms at rest. Vzz is the tensor's principal value of largest size. A coupling is the size of eQVzz/h, for the isotope's tabulated quadrupole moment Q (Stone, IAEA, INDC(NDS)-0833, 2021). A site's number counts its element's sites in the structure's order.", "Spin–orbit coupling is left out, which can move the gradients at and beside Pt and In. In our tests it moved some heavy elements' by next to nothing, and Bi's in Bi₂Se₃ by over half.", "We haven't compared a gradient at Pt with measurement, so the known error doesn't cover it."], "caution": "Some of these results are doubtful; see the notes after them.", "values": {"sites": {"Rh1": {"Vzz_1e21_V_per_m2": -0.66, "asymmetry": 0.0}, "Rh2": {"Vzz_1e21_V_per_m2": null}, "Pt": {"Vzz_1e21_V_per_m2": -3.54, "asymmetry": 0.0, "Vzz_axis": "along c (towards a neighbouring Rh)"}, "In": {"Vzz_1e21_V_per_m2": -2.05, "asymmetry": 0.56, "isotope": "115In", "quadrupole_coupling_size_MHz": 38.2, "highest_NQR_line_MHz": 6.2}}}, "structure": {"cell": {"a": 4.647, "c": 12.42}, "sites": [["Rh", "2a", 0, 0, 0], ["Rh", "4e", 0, 0, 0.2488], ["Pt", "2b", 0, 0, 0.5], ["In", "8g", 0, 0.5, 0.1263]], "relaxed_in": "r²SCAN", "starting_structure": "a calculated one from the Alexandria database"}, "ground_state": {"method": "r²SCAN", "program": "dft", "energy_above_hull_meV_per_atom": 49, "magnetic_order": "none"}, "notes_on_the_results": {"notes": ["In 10²¹ V/m², Vzz comes out as −0.04 (asymmetry 0.00) at Rh2. That isn't given as a value, since it changes much with the k-points.", "At Pt, a coarser mesh of k-points changes the gradient by 10%.", "By Löwdin's projections in the DFT code, Pt's d orbitals hold 9.13 electrons, and dxy + dx²−y² − (dxz + dyz)/2 − dz² is +0.03, with z along the axis of Vzz. These counts move charge from anions to cations, so they compare only between sites with like neighbours, and to about 0.03 electron. A positive imbalance makes Vzz more positive, but uneven p orbitals, which aren't counted, often outweigh it.", "The gradient at Pt is what is left of large parts that cancel.", "At Rh1 and In, a coarser mesh of k-points may change the gradient by up to a quarter, or by 0.04 × 10²¹ V/m² where it is small.", "The remaining notes are on the crystal's structure and ground state.", "Started from a learned potential's guess instead, DFT relaxes the crystal into another form, with space group I4/mmm and 16.76 Å³ per atom, which is 14 meV per atom lower, and which the energy above the hull doesn't count."]}, "run_times": {"this_property": ["r²SCAN single point with electric field gradients (8 atoms, 3,087 k-points): 75 s on 4 vCPUs (Intel Xeon).", "r²SCAN single point with electric field gradients on a coarser k-mesh as a check (8 atoms, 1,600 k-points): 30 s on 4 vCPUs (Intel Xeon).", "r²SCAN single point (8 atoms, 800 k-points): 22 s on 4 vCPUs (AMD EPYC).", "Together these used 8.5 vCPU-minutes."]}}